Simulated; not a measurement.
{"formula": "YIn3S6", "space_group": "P2_1/m", "property": "point defect", "of": {"defect": "Fe on In's site", "site": ["In", "2e", 0.9824, 0.25, 0.7048]}, "method": {"name": "r²SCAN supercell at one k-point, searched from several starting structures in PBEsol, corrected for its size, and set against HSE06's band edges", "program": "VASP 6.6.1, with our DFT code for the band edges and the permittivity, and pydefect 0.10.1 for the correction", "known_error": "Twenty-nine levels of Ti to Cu, nearly all in tetrahedral semiconductors, were 0.2 eV from measured ones on average, but both in gaps of over 3.5 eV were 0.8 too high; formation energies were 0.5 eV off for Schottky and Frenkel pairs, nearly all in halides, and a like calculation of neutral oxygen vacancies was 0.8 eV off."}, "notes": ["The remaining notes are on the crystal's structure and ground state.", "The gap in r²SCAN is typically 20 to 30% too narrow, by our tests."], "caution": "Some of these results are doubtful; see the notes after them.", "structure": {"cell": {"a": 10.85, "b": 3.852, "c": 11.221, "beta": 111.95}, "sites": [["Y", "2e", 0.2019, 0.25, 0.051], ["In", "2e", 0.334, 0.25, 0.4387], ["In", "2e", 0.5962, 0.25, 0.1692], ["In", "2e", 0.9824, 0.25, 0.7048], ["S", "2e", 0.1049, 0.25, 0.4515], ["S", "2e", 0.2396, 0.25, 0.7976], ["S", "2e", 0.5616, 0.25, 0.3961], ["S", "2e", 0.5895, 0.25, 0.9283], ["S", "2e", 0.7606, 0.25, 0.7449], ["S", "2e", 0.9631, 0.25, 0.101]], "relaxed_in": "r²SCAN", "starting_structure": "a calculated one from the Alexandria database"}, "values": {"host_band_gap_eV": 1.98, "stable_charges": [3, 0, -1], "further_charges_may_be_stable": true, "transition_levels": [{"charges": "+3/0", "above_valence_band_eV": 0.41, "below_conduction_band_eV": 1.57}, {"charges": "0/-1", "above_valence_band_eV": 1.9, "below_conduction_band_eV": 0.08}], "formation_energy_with_fermi_level_at_valence_band_top_eV": {"+3": -0.63, "+2": -0.11, "+1": 0.19, "0": 0.59, "-1": 2.48}, "formation_energy_with_fermi_level_in_mid_gap_eV": 0.59, "growth_for_these_energies": {"favours_the_defect": "most", "chemical_potentials_from_elements_at_0_K_eV": {"Fe": -0.79, "In": -1.34}, "in_equilibrium_with": ["the phases into which the crystal would decompose, in its place", "solid In₂S₃ from the Materials Project", "solid Fe₄S₅ from Alexandria", "solid FeS₂ from the Materials Project"]}, "unpaired_electrons": {"+3": null, "0": 5, "-1": null}, "capture_of_a_carrier": {"charge_before": 3, "captures": "electron", "zero_phonon_line_eV": 1.45, "relaxation_energy_eV": 0.25, "mean_phonon_energy_meV": 25, "huang_rhys_factor": null, "classical_barrier_to_nonradiative_capture_eV": 1.47, "emission_peak_if_radiative_eV": 1.2, "emission_width_at_300_K_eV": 0.28}}, "ground_state": {"method": "r²SCAN", "program": "our DFT code", "energy_above_hull_meV_per_atom": 34, "magnetic_order": "none"}, "notes_on_the_results": {"notes": ["Charges from +3 to −3 were calculated, in a supercell of 60 atoms whose images lie 10.8 Å apart. There, at one mean-value k-point, away from Γ, VASP relaxed 37 defect structures with PBEsol, and then, with r²SCAN, the best at each charge that the defect held. A relaxation stops, often at its first step in the second functional, once it is predicted to gain under 4 meV more in the first or 8 meV in the second, and that gain is counted. One that runs out of steps may have up to 50 meV left. The size correction (after Kumagai and Oba) uses a static permittivity of 17 to 22 by axis. Of three sites it is on the one that is lowest at a charge of −1, by 0.37 and 0.41 eV in PBEsol. Its other charges were started only there, and on another site its levels may differ.", "Aligned by the mean electrostatic potential, HSE06's valence-band top lies 0.37 eV below r²SCAN's, and its conduction-band bottom 0.04 eV above r²SCAN's, whose gap is 1.57 eV with the supercell's settings. Unless it is said below, a deep level stays put while those edges move, so its depth changes by that edge's shift.", "The level (+3/0) takes more than one electron at once (negative U), and there the charge +2 lies 0.12 eV higher and +1 lies 0.01 eV higher.", "At a charge of −1, it has 6 S at 2.26 to 2.48 Å, where In had 6 S at 2.54 to 2.80 Å, and lies 0.4 Å off the site. At a charge of 0, with five unpaired electrons and 84% of the atoms' spin on one Fe, it has 6 S at 2.38 to 2.70 Å, where In had 6 S at 2.54 to 2.80 Å. At a charge of +3, with four unpaired electrons and 85% of the atoms' spin on one Fe, it has 6 S at 2.28 to 2.54 Å, where In had 6 S at 2.54 to 2.80 Å, and lies 0.4 Å off the site, and two S have formed a bond of 2.10 Å.", "These energies put the crystal 34 meV per atom above its competing phases of other formulas, so it is taken as level with them, which narrows the chemical potentials' range or fixes them.", "At a charge of +3 the defect can capture an electron from the conduction-band bottom, which frees 1.45 eV. The atoms then move, by 8.3 amu^½ Å in mass-weighted distance, and give 0.25 eV to phonons, so the emission peaks at 1.20 eV. Of that relaxation, 0.12 eV is the correction for the cell's size, mostly for the ions' polarisation beyond it. The motion and its forces are only those within the cell. By the forces that set off that motion, the phonons' mean energy is 25 meV, and so the Huang–Rhys factor is 9.9. That makes the band 0.19 eV wide at half its height in the cold, and 0.28 eV at 300 K. The two states' parabolas cross 1.5 eV up, which is the classical barrier to capture without light. Any error in HSE06's gap passes into these energies. This capture is at the level (+3/+2), 0.53 eV above the valence-band top and 1.45 eV below the conduction-band bottom. That isn't among the levels above, since the state at a charge of +2 misses being stable by 0.12 eV where it comes nearest. In that state, with three unpaired electrons and 82% of the atoms' spin on one Fe, it has 6 S at 2.36 to 2.42 Å, where In had 6 S at 2.54 to 2.80 Å, and lies 0.5 Å off the site. Stiff modes rule the phonons' mean energy, and far softer ones the atoms' motion, so that Huang–Rhys factor can't be trusted. This isn't the light of a transition within Fe's own d or f shells, which wasn't calculated. In our tests in GaN, this method's emission peaks were 0.15 to 0.9 eV too low.", "Where Fe has a partly filled d or f shell, its levels are less sure, since r²SCAN misplaces such a shell. The spin isn't settled, since with two unpaired electrons the charge of +3 lies only about 0.05 eV higher than with four; and with two unpaired electrons the charge of −1 lies only about 0.10 eV higher than with none. At a charge of −2 a state with one unpaired electron lay lowest in PBEsol, but had some of its charge in a band. So the one that was kept, with three unpaired electrons, may be an excited state, and that charge more stable than it seems.", "These further numbers aren't settled. A state at a charge of −2 isn't counted, since a carrier is too loosely held for this method to be trusted on its energy. If it is counted, then by r²SCAN's own states, at +3, +2, +1, 0, −1, −2 and −3, (0/−2) lies 0.11 eV below the conduction-band bottom. A carrier in a wide orbital is counted from its band edge there, and moves with it from r²SCAN to HSE06. The energy of so spread an electron depends on the cell. At its one k-point, the perfect crystal's lowest empty level lies 0.32 eV above the conduction-band bottom.", "With the Fermi level less than 0.21 eV above the valence-band top its energy is below zero, so it would form until it had pushed the Fermi level back.", "The level (0/−1) lies so near the conduction-band bottom that the charge −1 may not be stable. Only the nearest neighbours are listed, so longer bonds may be left out."]}, "run_times": {"this_property": ["Our DFT code, r²SCAN single point (20 atoms, 24 k-points): 14 s on 4 vCPUs (Intel Xeon 6975P-C).", "Our DFT code, HSE06 single point with band energies (20 atoms, 30 k-points, bands at 3 k-points): 3.9 min on 16 vCPUs (AMD EPYC).", "Our DFT code, r²SCAN single point with band energies (20 atoms, 48 k-points, bands at 4 k-points): 21 s on 4 vCPUs (Intel Xeon).", "Our DFT code, r²SCAN DFPT Γ-point phonons, permittivity and Born charges with their ground state (20 atoms, 40 k-points, further k-points of its own for the field's response): 5.2 min on 4 vCPUs (AMD EPYC).", "pydefect, finite-size charge corrections, 47 runs: 1 to 4 s each on 4 vCPUs, summing to 1.7 min.", "Its runs, timed or not, include those on the perfect crystal, and any on an element, but not those behind its hull of competing phases."]}}